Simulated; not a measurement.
{"series": "Cu(P(CH3)3)(Cp)* → Cu(P(CH3)3)* + (Cp)* (Cp is cyclopentadienyl, C5H5), on the clean faces of conductors", "what_changes": "the face", "about": "These values are gathered from the members' own records, and the series may have further members that aren't given here. A pair of members is compared in the methods that have both. The methods disagree on it if two put it in opposite orders, each by more than any stated margin, and it's otherwise too close to tell if one is within that margin. Signs are counted likewise. A percentage is null where the mean size is within the margin. Agreement between methods doesn't show that they're right.", "quantities": [{"quantity": "the reaction's energy, in eV", "methods_and_checks": ["Plane-wave PAW DFT. rev-vdW-DF2 made the structures and vibrations, from starts that learned potentials proposed, and r²SCAN+rVV10, optB88-vdW and RPBE are single points on those structures. optB88-vdW is close kin to rev-vdW-DF2, so their agreement shows little, and RPBE has no dispersion, so it binds large fragments too weakly. A star marks what is adsorbed. Each fragment is alone in its cell on a clean face, where a film that grows is crowded and rough. Energies are electronic, with no zero-point energy unless they say so. Against 9 binding energies of H, O and small molecules on Ru, Rh and Ir, derived from measurements, the mean absolute error was 0.33 eV (29% of the mean size) in rev-vdW-DF2, 0.49 (43%) in r²SCAN+rVV10, 0.33 (29%) in optB88-vdW and 0.29 (25%) in RPBE. In rev-vdW-DF2, all of them were too strong. RPBE's error is mostly that of NH₃ and two alkanes, which it binds too weakly or not at all. In rev-vdW-DF2, 7 differences between them of over 0.2 eV (0.61 on average) were 25% off, and 100% had the right sign. So rev-vdW-DF2 missed our pass mark (0.2 eV and 25%, with differences under 50% off and 85% right in sign). Trends between faces are barely tested. No measured case had a halogen, a precursor or a large ligand, or was on Mo or a compound. In all 26 whole reactions that were checked against tabulated enthalpies (of metal halides, carbonyls and RuO₄), all four methods put the way from the gaseous precursor to the film too far uphill, by a mean 1.6 to 1.9 eV a molecule (47% to 57% of the mean size). Their spread doesn't show this error, and how it's shared among the steps is unknown."], "members": [{"member": "Cu(111)", "rev-vdW-DF2": -0.26, "r²SCAN+rVV10": -0.29, "optB88-vdW": -0.21, "RPBE": -0.36}, {"member": "η₂-CuAl(001)", "rev-vdW-DF2": -0.8, "r²SCAN+rVV10": -0.7, "optB88-vdW": -0.82, "RPBE": -0.92}, {"member": "θ-CuAl₂(001)", "rev-vdW-DF2": -0.89, "r²SCAN+rVV10": -0.95, "optB88-vdW": -0.81, "RPBE": -1.02}, {"member": "θ-CuAl₂(101)", "rev-vdW-DF2": -0.94, "r²SCAN+rVV10": -1.16, "optB88-vdW": -0.83, "RPBE": -0.85}], "agreement": {"margin": 0.05, "all methods but RPBE": {"on_each_member's_sign": {"agree": 4, "disagree": 0}, "on_each_pair's_order": {"agree": 3, "disagree": 0, "too_close_to_tell": 3}}, "all methods": {"on_each_member's_sign": {"agree": 4, "disagree": 0}, "on_each_pair's_order": {"agree": 3, "disagree": 2, "too_close_to_tell": 1}}, "r²SCAN+rVV10 against rev-vdW-DF2": {"on_each_member's_sign": {"agree": 4, "disagree": 0}, "on_each_pair's_order": {"agree": 5, "disagree": 0, "too_close_to_tell": 1}, "mean_difference": -0.0525, "mean_absolute_difference_as_percent_of_the_mean_size": 14.2, "mean_absolute_difference_in_changes_between_members_as_percent_of_their_mean_size": 46.5}, "optB88-vdW against rev-vdW-DF2": {"on_each_member's_sign": {"agree": 4, "disagree": 0}, "on_each_pair's_order": {"agree": 3, "disagree": 0, "too_close_to_tell": 3}, "mean_difference": 0.055, "mean_absolute_difference_as_percent_of_the_mean_size": 9.0, "mean_absolute_difference_in_changes_between_members_as_percent_of_their_mean_size": 19.7}, "RPBE against rev-vdW-DF2": {"on_each_member's_sign": {"agree": 4, "disagree": 0}, "on_each_pair's_order": {"agree": 4, "disagree": 1, "too_close_to_tell": 1}, "mean_difference": -0.065, "mean_absolute_difference_as_percent_of_the_mean_size": 15.2, "mean_absolute_difference_in_changes_between_members_as_percent_of_their_mean_size": 31.9}}}, {"quantity": "the barrier, as the rise from the reactants to the highest of them, the top and the products, in eV", "methods_and_checks": ["Plane-wave PAW DFT. rev-vdW-DF2 made the structures and vibrations, from starts that learned potentials proposed, and r²SCAN+rVV10, optB88-vdW and RPBE are single points on those structures. optB88-vdW is close kin to rev-vdW-DF2, so their agreement shows little, and RPBE has no dispersion, so it binds large fragments too weakly. A star marks what is adsorbed. Each fragment is alone in its cell on a clean face, where a film that grows is crowded and rough. Energies are electronic, with no zero-point energy unless they say so. Against 15 barriers of small molecules on Ru, Rh, Ir and NiAl, derived from measurements (three are those of functionals that match molecular beams, one of them RPBE), the mean absolute error was 0.41 eV (46% of the mean size) in rev-vdW-DF2, 0.50 (55%) in r²SCAN+rVV10, 0.35 (39%) in optB88-vdW and 0.16 (18%) in RPBE. On average rev-vdW-DF2 put the 7 from the gas 0.56 eV (77%) too low, the 5 splittings on the surface 0.29 eV (31%) too low and the 3 recombinations 0.28 eV (22%) too high. In rev-vdW-DF2, 29 differences between them of over 0.2 eV (0.87 on average) were 58% off, and 86% had the right sign. So rev-vdW-DF2 missed our pass mark (0.2 eV and 25%, with differences under 50% off and 85% right in sign). RPBE met it. Trends between faces are barely tested. No measured case had a halogen, a precursor or a large ligand, or was on Mo or a silicide. In all 26 whole reactions that were checked against tabulated enthalpies (of metal halides, carbonyls and RuO₄), all four methods put the way from the gaseous precursor to the film too far uphill, by a mean 1.6 to 1.9 eV a molecule (47% to 57% of the mean size). Their spread doesn't show this error, and how it's shared among the steps is unknown."]}]}